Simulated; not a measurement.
{"formula": "CaMgNp2O8", "space_group": "Cmmm", "property": "relaxed structure and formation energy", "method": {"name": "r²SCAN+U (U = 1 eV on Np)", "program": "dft", "known_error": "On 18 oxides and halides of Np and Pu in our tests, each left out of the fit of its elements' energies, it missed measured formation enthalpies by 0.04 eV per atom on average, but, partly against estimated enthalpies, it put some halides 0.05 to 0.27 too low."}, "notes": ["A learned potential took the relaxation's first steps, and DFT finished it. No distortion of lower symmetry was looked for, except any that an order of spins or orbitals brings, so the crystal may be unstable against one.", "The values with spin–orbit coupling rest on a further run, with no atom moved and the spins started along c. All the others leave it out.", "The hull is built from a list of measured and predicted phases of these elements, in the same method. Most of those were relaxed by a learned potential and then loosely by DFT, which in a few left the potential's cell as it was.", "The energies of the metals with a U, and of O₂, F₂ and Cl₂, each have a shift that is fitted to measured formation enthalpies.", "A label such as O1 counts that element's sites, in the structure's order.", "The formation energy is relative to fcc Ca, hcp Mg, Np's fitted energy and O₂'s fitted energy.", "Our list of phases has no other structure of this formula, so none was compared.", "The moments on neptunium are the spins alone, without the orbital moment, which opposes the spin and is usually as large or larger. The real moments on neptunium, and their order, may be quite different, or they may vanish.", "Neptunium has no stable isotope, so this crystal is radioactive.", "Its gap is called direct or indirect in the zone of the magnetic cell, which is twice as large as the crystal's primitive cell and folds its bands.", "The formation energy isn't corrected for spin–orbit coupling.", "In our tests on NpO₂ and PuO₂, the gap in r²SCAN+U was 0.9 to 1.4 eV too narrow (against the measured gaps in McCleskey et al., J. Appl. Phys. 113, 013515, 2013).", "With spin–orbit coupling a gap in r²SCAN+U is usually too narrow, so it needn't be nearer the real one than the gap without.", "r²SCAN+U can choose the wrong magnetic order, or give one to a crystal that really has none."], "caution": "Some of these results are doubtful; see the notes after them.", "structure": {"cell": {"a": 6.631, "b": 6.987, "c": 6.951}, "sites": [["Ca", "2a", 0, 0, 0], ["Mg", "2d", 0, 0, 0.5], ["Np", "4l", 0, 0.5, 0.2551], ["O", "4i", 0, 0.3221, 0], ["O", "4j", 0, 0.3103, 0.5], ["O", "8o", 0.2109, 0, 0.2672]], "relaxed_in": "r²SCAN+U (U = 1 eV on Np)", "before_relaxation": {"source": "a calculated one from the Alexandria database", "space_group": "Cmmm", "cell": {"a": 6.731, "b": 7.088, "c": 6.962}, "sites": [["Ca", "2a", 0, 0, 0], ["Mg", "2d", 0, 0, 0.5], ["Np", "4l", 0, 0.5, 0.2547], ["O", "4i", 0, 0.3236, 0], ["O", "4j", 0, 0.3137, 0.5], ["O", "8o", 0.2109, 0, 0.2678]]}}, "values": {"formation_energy_eV_per_atom": -3.057, "energy_above_hull_meV_per_atom": 27, "band_gap_eV": 1.94, "gap_is_direct": false, "least_direct_gap_eV": 1.99, "density_g_per_cm3": 6.87, "volume_Å3_per_atom": 13.42, "magnetic_order": "antiferromagnetic", "kind_of_order_is_decided_in_this_method": true, "net_moment_μB_per_formula_unit": 0.0, "band_gap_with_spin_orbit_eV": 1.6, "dimensions_of_bonding": 3, "is_polar": false, "nearest_neighbours_Å": {"Np–O": 1.92, "Mg–O": 2.14, "Ca–O": 2.25}, "neighbours": {"Ca": "6 O (2 at 2.25 and 4 at 2.33 Å) [CaO₆ octahedron, angles 74 to 106°]", "Mg": "6 O (4 at 2.14 and 2 at 2.17 Å) [MgO₆ octahedron, angles 82 to 98°]", "Np": "6 O (2 at 1.92, 2 at 2.16 and 2 at 2.17 Å, the nearest two 175° apart) [NpO₆ octahedron, uneven bonds, angles 70 to 107°]", "O1": "2 Np at 2.17 Å and 1 Ca at 2.25 Å", "O2": "2 Np at 2.16 Å and 1 Mg at 2.17 Å", "O3": "1 Np at 1.92 Å, 1 Mg at 2.14 Å and 1 Ca at 2.33 Å"}, "shortest_distances_of_other_pairs_Å": {"Np–Np": 3.4, "Ca–Mg": 3.48, "Mg–Np": 3.73, "Ca–Np": 3.76}, "lowest_mixture_of_other_formulas": [{"formula": "CaNpO4", "space_group": "P2_1/c", "share_of_atoms": 0.5, "formation_energy_eV_per_atom": -3.193, "structure_is_from": "Alexandria"}, {"formula": "MgNpO4", "space_group": "Cmmm", "share_of_atoms": 0.5, "formation_energy_eV_per_atom": -2.975, "structure_is_by_analogy": true}], "energy_above_that_mixture_meV_per_atom": 27}, "notes_on_the_results": {"notes": ["Through its 6 O, Ca shares edges with 2 Mg, and corners with 8 Np. Through its 6 O, Mg shares edges with 2 Ca, and corners with 8 Np. Through its 6 O, Np shares edges with 2 Np, and corners with 4 Ca and 4 Mg.", "Occupations of the f shells' natural orbitals, out of 1 for each spin, with U = 1 eV on Np: Np, majority 1.00, 0.49, 0.32, 0.25, 0.16, 0.13, 0.10 and minority 0.40, 0.25, 0.19, 0.15, 0.11, 0.10, 0.01. These 5f orbitals are found without spin–orbit coupling, which would mix them, so the real states are combinations of them.", "The electrons with a U may settle in several states, and this is the lowest that a search found in this cell."]}, "run_times": {"relaxation_and_ground_state": ["The learned potential PET-OMat, first guess at the structure, which DFT may not use (12 atoms): 6 s on 4 vCPUs (AMD EPYC).", "r²SCAN+U single point, 19 runs: from 18 s (12 atoms, 72 k-points, spin-polarised) to 77 s (24 atoms, 32 k-points, spin-polarised, light settings) on 4 vCPUs (Intel Xeon), summing to 15 min.", "r²SCAN+U single point, 2 runs (spin-polarised): 21 s (12 atoms, 72 k-points) and 42 s (24 atoms, 128 k-points) on 16 vCPUs (Intel Xeon).", "r²SCAN+U search for the lowest filling of the orbitals, 2 runs (spin-polarised, light settings): 13 s (12 atoms, 3×3×3 k-mesh) and 24 s (24 atoms, 12 k-points) on 4 vCPUs (Intel Xeon).", "r²SCAN+U relaxation (12 atoms, 72 k-points, spin-polarised, 8 steps): 35 s on 16 vCPUs (Intel Xeon).", "r²SCAN+U single point with band energies, 3 runs (24 atoms, spin-polarised): from 24 s (16 k-points, bands at 14 k-points) to 87 s (128 k-points, bands at 30 k-points) on 16 vCPUs (Intel Xeon), summing to 2.9 min.", "r²SCAN+U+SOC single point with band energies, 2 runs (24 atoms, 16 k-points): 4.0 min (bands at 14 k-points) and 20 min (with a search for the band edges over many further k-points) on 16 vCPUs (Intel Xeon).", "Together these used 8.6 vCPU-hours."]}}